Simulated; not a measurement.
{"formula": "CaCu2Zn2", "space_group": "I4/mmm", "property": "electric field gradients and quadrupole couplings", "method": {"name": "r²SCAN", "program": "dft", "known_error": "In our tests on 74 crystals, 83 quadrupole couplings of various elements lay typically 10% from the measured ones, and within 25% four times in five, though small ones can be far off."}, "notes": ["The gradients are for atoms at rest. Vzz is the tensor's principal value of largest size. A coupling is the size of eQVzz/h, for the isotope's tabulated quadrupole moment Q (Stone, IAEA, INDC(NDS)-0833, 2021)."], "caution": "Some of these results are doubtful; see the notes after them.", "structure": {"cell": {"a": 4.055, "c": 10.493}, "sites": [["Ca", "2a", 0, 0, 0], ["Cu", "4e", 0, 0, 0.386], ["Zn", "4d", 0, 0.5, 0.25]], "relaxed_in": "r²SCAN", "starting_structure": "a calculated one from the Alexandria database"}, "values": {"sites": {"Ca": {"Vzz_1e21_V_per_m2": 1.81, "asymmetry": 0.0, "isotope": "43Ca", "quadrupole_coupling_size_MHz": 1.78, "highest_NQR_line_MHz": 0.382}, "Cu": {"Vzz_1e21_V_per_m2": -2.09, "asymmetry": 0.0, "Vzz_axis": "along c (towards a neighbouring Cu)", "isotope": "63Cu", "quadrupole_coupling_size_MHz": 11.1, "highest_NQR_line_MHz": 5.55}, "Zn": {"Vzz_1e21_V_per_m2": 0.1, "asymmetry": 0.0, "isotope": "67Zn", "quadrupole_coupling_size_MHz": 0.309, "highest_NQR_line_MHz": 0.093}}}, "ground_state": {"method": "r²SCAN", "program": "dft", "energy_above_hull_meV_per_atom": 62, "magnetic_order": "none"}, "notes_on_the_results": {"notes": ["By Löwdin's projections, Cu's d orbitals hold 9.81 electrons, and dxy + dx²−y² − (dxz + dyz)/2 − dz² is 0.00, with z along the axis of Vzz. These counts move charge from anions to cations, so they compare only between sites with like neighbours, and to about 0.03 electron. A positive imbalance makes Vzz more positive, but uneven p orbitals, which aren't counted, often outweigh it.", "At Ca and Zn, a coarser mesh of k-points may change the gradient by up to a quarter, or by 0.04 × 10²¹ V/m² where it is small."]}, "run_times": {"this_property": ["r²SCAN single point with electric field gradients, 2 runs (5 atoms): 10 s (2,048 k-points) and 16 s (4,608 k-points) on 4 vCPUs (AMD EPYC).", "r²SCAN single point (5 atoms, 972 k-points): 6 s on 4 vCPUs (AMD EPYC).", "Together these used 2.1 vCPU-minutes."]}}